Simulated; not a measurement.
{"formula": "ScNi2Rh", "space_group": "P4/mmm", "property": "magnetic ground state among collinear orders", "method": {"name": "r²SCAN", "program": "dft", "known_error": "On metals of V to Ni other than oxides and halides in our tests, it told rightly whether a magnet has a net moment or is an antiferromagnet in 82 of 96, made strong magnets' net moments 14% too large on average, and gave moments to 13 of 22 that have no magnetic order. Its competing phases and elements may have used any of our builds. Put on one zero, their energies agreed within 0.13 meV per atom in nine of ten, but about one magnetic run in fifty ended in another state."}, "notes": ["The moments are spins alone, and a site's is that within a sphere whose radius is about 0.4 of its atom's shortest bond.", "Moments that are too large can reverse the polarisation's sign, as they do in iron.", "In our tests r²SCAN made most magnetic metals' net moments too large, a few by over half. A weak moment can be several times too large, and even a large one may not be real."], "caution": "Some of these results are doubtful; see the notes after them.", "structure": {"cell": {"a": 3.722, "c": 3.844}, "sites": [["Sc", "1a", 0, 0, 0], ["Ni", "2e", 0, 0.5, 0.5], ["Rh", "1c", 0.5, 0.5, 0]], "relaxed_in": "r²SCAN", "starting_structure": "a calculated one from the Alexandria database"}, "values": {"magnetic_order": "ferromagnetic", "kind_of_order_is_decided_in_this_method": true, "net_moment_μB_per_formula_unit": 1.14, "magnetisation_T": 0.25, "site_moments_μB": {"Sc": -0.1, "Ni": 0.57, "Rh": 0.29}, "spin_polarisation_at_fermi_level_percent": -35, "list_of_orders": [{"order": "parallel spins", "energy_meV_per_magnetic_atom": 0}, {"order": "spins opposed in 1/4 of the Ni–Ni pairs at 2.63 Å, half at 3.72 Å and half at 3.85 Å (0.4 μB on Ni and 0.1 μB on Rh)", "energy_meV_per_magnetic_atom": 27}, {"order": "spins opposed in none of the Ni–Ni pairs at 2.63 Å, none at 3.72 Å and all at 3.85 Å (0.2 μB on Ni and no moment on Rh)", "energy_meV_per_magnetic_atom": 31}, {"order": "spins opposed in half of the Ni–Ni pairs at 3.72 Å and none at 3.85 Å (0.4 μB on only half of the Ni and no moment on Rh)", "energy_meV_per_magnetic_atom": 32}]}, "ground_state": {"method": "r²SCAN", "program": "dft", "energy_above_hull_meV_per_atom": 60}, "notes_on_the_results": {"notes": ["By their coarse meshes of k-points, the list's energies can be several meV off.", "The polarisation is averaged over about 0.1 eV, and is negative since it favours the minority spin.", "This is the lowest state found from 11 collinear starts. The list's distances and energies, per Ni or Rh atom, are from rougher runs with fewer k-points, on the structure relaxed from parallel spins. With the two compared states relaxed and with the full k-points, the best other state of short period (spins opposed in none of the pairs at 2.63 Å, none at 3.72 Å and all at 3.85 Å) lies 30 meV per Ni or Rh atom higher. An order that turns over less often, as with two layers up and two down, or unevenly, as with one spin in four, lies closer to parallel spins, at +27 meV per Ni or Rh atom in the rougher runs, but isn't counted as the best other state. The list leaves out further states, from +33 up."]}}